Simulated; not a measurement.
{"formula": "Ba2Ru7O18", "space_group": "P-1", "property": "a calculation that gave no result", "of": {"calculation": "the phonons' Boltzmann equation", "settings": {"functional": "r2SCAN", "temperature": 300, "grain": 100}}, "method": {"name": "the phonons' Boltzmann equation, for the crystal as relaxed in r²SCAN", "program": "dft"}, "notes": ["The remaining notes are on the crystal's structure and ground state.", "A non-collinear magnetic order, of which none was calculated, may be lower.", "r²SCAN can choose the wrong magnetic order, or give one to a crystal that really has none."], "caution": "The crystal's structure or ground state is in some doubt; see the notes after the results.", "structure": {"cell": {"a": 6.775, "b": 7.16, "c": 7.506, "alpha": 93.48, "beta": 94.39, "gamma": 115.28}, "sites": [["Ba", "2i", 0.3192, 0.6909, 0.1254], ["Ru", "1a", 0, 0, 0], ["Ru", "2i", 0.1759, 0.3841, 0.6998], ["Ru", "2i", 0.1973, 0.8772, 0.6823], ["Ru", "2i", 0.3917, 0.2775, 0.3822], ["O", "2i", 0.085, 0.2675, 0.9146], ["O", "2i", 0.0868, 0.7688, 0.4458], ["O", "2i", 0.1, 0.1298, 0.2529], ["O", "2i", 0.0999, 0.6011, 0.7702], ["O", "2i", 0.2728, 0.9942, 0.9277], ["O", "2i", 0.2903, 0.1738, 0.612], ["O", "2i", 0.3169, 0.512, 0.4854], ["O", "2i", 0.4801, 0.5605, 0.81], ["O", "2i", 0.4927, 0.913, 0.6674]], "relaxed_in": "r²SCAN", "starting_structure": "a calculated one from the Materials Project"}, "ground_state": {"method": "r²SCAN", "program": "dft", "energy_above_hull_meV_per_atom": 0, "magnetic_order": "antiferromagnetic"}, "notes_on_the_results": {"notes": ["The conductivity isn't settled, since in 1 of the first 2 pairs of displaced supercells the electrons settled with other magnetic moments than the crystal's at rest.", "The remaining notes are on the crystal's structure and ground state.", "Against the structure on which the magnetic orders were first compared, the lowest one's relaxation shifts atoms by up to 0.07 Å.", "Without a U, the gap in r²SCAN of a compound with moments on an open d shell can be several times too narrow.", "The ground state leaves out spin–orbit coupling, which is strong on Ru, and can change or remove the moments, and with them the order and any gap."]}, "run_times": {"this_calculation": ["Drawing of randomly displaced supercells: 11 s on 4 vCPUs (AMD EPYC).", "r²SCAN single point, 2 runs (270 atoms, 9 k-points, spin-polarised): 10 to 19 min each on 32 vCPUs (AMD EPYC).", "r²SCAN single point, 2 runs (162 atoms, 18 k-points, spin-polarised): 8.0 to 11 min each on 16 vCPUs (AMD EPYC).", "Together these used 21 vCPU-hours."]}}